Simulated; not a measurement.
{"formula": "AgIn2PSe2", "space_group": "I-4m2", "property": "point defect", "of": {"defect": "N on Se's site"}, "method": {"name": "r²SCAN+rVV10 supercell at one k-point, searched from several starting structures in PBEsol, corrected for its size, and set against HSE06's band edges", "program": "VASP 6.6.1, with our DFT code for the band edges and the permittivity, and pydefect 0.10.1 for the correction", "known_error": "Twenty-four acceptors' levels were 0.26 eV from measured ones on average, and mostly too deep, and localised holes were up to 0.8 eV too deep; formation energies were 0.5 eV off for Schottky and Frenkel pairs, nearly all in halides, and a like calculation of neutral oxygen vacancies was 0.8 eV off."}, "notes": ["N₂ is taken as no richer than at 1000 K and 1 bar, and all else is at 0 K.", "The remaining notes are on the crystal's structure and ground state.", "r²SCAN+rVV10 puts Cu's and Ag's filled d levels too high, so such a compound's gap is typically 0.6 to 1.1 eV too narrow, and can close."], "caution": "Some of these results are doubtful; see the notes after them.", "values": {"host_band_gap_eV": 0.86, "stable_charges": [0, -1], "further_charges_may_be_stable": true, "transition_levels": [{"charges": "0/-1", "above_valence_band_eV": 0.5, "below_conduction_band_eV": 0.36, "kind": "hole localised at the defect"}], "formation_energy_with_fermi_level_at_valence_band_top_eV": {"+1": 3.98, "0": 3.25, "-1": 3.75}, "formation_energy_with_fermi_level_in_mid_gap_eV": 3.25, "growth_for_these_energies": {"favours_the_defect": "most", "chemical_potentials_from_elements_at_0_K_eV": {"N": -1.03, "Se": -0.7}, "in_equilibrium_with": ["the phases into which the crystal would decompose, in its place", "elemental Ag", "N₂ gas at 1000 K and 1 bar", "solid AgP₂ from the Materials Project", "solid InP from the Materials Project", "solid AgIn₅Se₈ (structure by analogy)"]}, "unpaired_electrons": {"0": 1, "-1": 0}}, "structure": {"cell": {"a": 4.18, "c": 18.456}, "sites": [["Ag", "2a", 0, 0, 0], ["In", "4e", 0, 0, 0.3289], ["P", "2c", 0, 0.5, 0.25], ["Se", "4f", 0, 0.5, 0.5865]], "relaxed_in": "r²SCAN+rVV10", "starting_structure": "a calculated one, made by putting other elements into a structure from the Materials Project or the Crystallography Open Database and relaxing it with the learned potential PET-OMat"}, "ground_state": {"method": "r²SCAN+rVV10", "program": "our DFT code", "energy_above_hull_meV_per_atom": 16, "magnetic_order": "none"}, "notes_on_the_results": {"notes": ["Charges from +1 to −1 were calculated, in a supercell of 54 atoms whose images lie 12.5 Å apart. There, at one mean-value k-point, away from Γ, VASP relaxed ten defect structures with PBEsol, and then, with r²SCAN+rVV10, the best at each charge that the defect held. A relaxation stops, often at its first step in the second functional, once it is predicted to gain under 4 meV more in the first or 8 meV in the second, and that gain is counted. One that runs out of steps may have up to 50 meV left. The size correction (after Kumagai and Oba) uses a static permittivity of 10.1 to 11.3 by axis, from our DFT code's perturbation theory with r²SCAN. That functional gives this crystal a direct gap of only 0.37 eV, so the permittivity is a rough one, from a coarse k-mesh that avoids the points of high symmetry.", "Aligned by the mean electrostatic potential, HSE06's valence-band top lies 0.34 eV below r²SCAN+rVV10's, and its conduction-band bottom 0.20 eV above r²SCAN+rVV10's, whose gap is 0.32 eV with the supercell's settings. Unless it is said below, a deep level stays put while those edges move, so its depth changes by that edge's shift.", "At the level (0/−1) the hole is localised on and around one N (one with 2 Ag and 2 In neighbours). Its energy is taken from the orbital that it empties, in the distorted cell with that orbital filled, since r²SCAN would spread it out, and moves with the valence-band top from r²SCAN to HSE06. In our tests holes that spread this far over their neighbours came out 0.2 to 0.3 eV too deep in a cell of the usual size. It isn't known whether the defect can turn positive, since no starting structure put a second hole into the first one's distortion.", "At a charge of −1, it has 2 In at 2.11 Å and 2 Ag at 2.19 to 2.23 Å, where Se had 2 In at 2.61 Å and 2 Ag at 2.63 Å, and lies 0.3 Å off the site. At a charge of 0 the defect has the localised hole. 26% of its orbital is on one N, with 41% in all on two Ag and 14% in all on two Se nearby. The N's 2 bonds to In, of 2.11 Å, lengthen by 0.05 Å, and its 2 bonds to Ag, of 2.19 to 2.23 Å, shorten by 0.03 Å.", "These energies put the crystal 16 meV per atom above its competing phases of other formulas, which is within the functional's error, so it is taken as level with them, which narrows the chemical potentials' range or fixes them.", "The following capture's numbers are only for information, and aren't settled, since the carrier is loosely trapped, and in GaN such a one's emission came out 0.8 eV too low. At a charge of 0 the defect can capture an electron from the conduction-band bottom, which frees 0.36 eV. The atoms then move, by 3.5 amu^½ Å in mass-weighted distance, and give 0.16 eV to phonons, so the emission peaks at 0.20 eV. Of that relaxation, 0.05 eV is the correction for the cell's size, mostly for the ions' polarisation beyond it. The motion and its forces are only those within the cell. By the forces that set off that motion, the phonons' mean energy is 33 meV, and so the Huang–Rhys factor is 4.7. That makes the band 0.17 eV wide at half its height in the cold, and 0.23 eV at 300 K. The two states' parabolas cross 0.06 eV up, which is the classical barrier to capture without light. Any error in HSE06's gap passes into these energies.", "At a charge of +1, where it isn't stable, the last carriers may be the band's own, which only so small a cell holds near the defect. Only the nearest neighbours are listed, so longer bonds may be left out."]}, "run_times": {"this_property": ["Our DFT code, r²SCAN single point, 2 runs (6 atoms): 8 s (64 k-points) and 12 s (243 k-points) on 4 vCPUs (AMD EPYC).", "Our DFT code, r²SCAN single point with band energies, 4 runs (6 atoms): from 8 s (147 k-points, bands at 4 k-points) to 20 s (144 k-points, bands at 92 k-points) on 4 vCPUs (AMD EPYC), summing to 49 s.", "Our DFT code, HSE06 single point, 2 runs (6 atoms, 147 k-points): 35 to 42 s each on 16 vCPUs (AMD EPYC).", "Our DFT code, r²SCAN DFPT permittivity and Born charges with their ground state (6 atoms, 64 k-points): 3.1 min on 4 vCPUs (AMD EPYC).", "Our DFT code, r²SCAN DFPT Γ-point phonons with their ground state (6 atoms, 64 k-points): 12 min on 4 vCPUs (AMD EPYC).", "pydefect, finite-size charge corrections, 15 runs: 2 to 3 s each on 4 vCPUs, summing to 33 s.", "Its runs, timed or not, include those on the perfect crystal, and any on an element, but not those behind its hull of competing phases."]}}